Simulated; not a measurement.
{"formula": "K2BeGeSe4", "space_group": "I-4", "property": "band gap", "method": {"name": "HSE06, without phonons or spin–orbit coupling, but for the values that name the coupling", "program": "dft", "known_error": "In our tests on 150 semiconductors to which it gave 1 to 4 eV, HSE06 missed the measured gap by 0.3 eV on average, and was up to about 1 eV too narrow in ionic ones."}, "notes": ["HSE06's band edges were sought on its k-mesh, at points where the ground state's bands lie at or near their edges, and where its own levels pointed to a narrower gap. So a place that symmetry doesn't fix is usually taken from those bands, and is only rough.", "Coordinates of k are in the reciprocal axes of the conventional cell."], "structure": {"cell": {"a": 7.108, "c": 8.248}, "sites": [["K", "2a", 0, 0, 0], ["K", "2c", 0, 0.5, 0.25], ["Be", "2b", 0, 0, 0.5], ["Ge", "2d", 0, 0.5, 0.75], ["Se", "8g", 0.1482, 0.2488, 0.6087]], "relaxed_in": "r²SCAN+rVV10", "starting_structure": "a calculated one from the Alexandria database"}, "values": {"band_gap_eV": 2.86, "gap_type": "indirect", "valence_top_at": "Γ", "conduction_bottom_at": "near k = (0.83, 0, 0)", "least_direct_gap_eV": 3.06, "least_direct_gap_at": "Γ", "band_gap_with_spin_orbit_eV": 2.81}, "ground_state": {"method": "r²SCAN+rVV10", "program": "dft", "energy_above_hull_meV_per_atom": 26, "band_gap_eV": 2.31, "magnetic_order": "none"}, "notes_on_the_results": {"notes": ["The gap with spin–orbit coupling is HSE06's, less the 0.05 eV that the coupling takes from the gap in r²SCAN on this structure."]}, "run_times": {"this_property": ["HSE06 single point with band energies (8 atoms, 4×4×4 k-mesh, bands at 1 k-point): 20 s on 16 vCPUs (Intel Xeon).", "r²SCAN single point, 2 runs (8 atoms): 7 s (4×4×4 k-mesh) and 12 s (192 k-points) on 4 vCPUs (Intel Xeon).", "r²SCAN single point with band energies, 2 runs (8 atoms, 4×4×4 k-mesh): 9 s (bands at 13 k-points) and 13 s (bands at 42 k-points) on 4 vCPUs (Intel Xeon).", "r²SCAN+SOC single point with band energies (8 atoms, 4×4×4 k-mesh, with a search for the band edges over many further k-points): 12 s on 16 vCPUs (Intel Xeon).", "Together these used 11 vCPU-minutes.", "Of these, the runs added for a study of the band edges with spin–orbit coupling (methods run: r²SCAN, r²SCAN+SOC) used 5.9 vCPU-minutes.", "A calculation may also rest on runs that weren't added for it."]}}